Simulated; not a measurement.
{"material": "amorphous Si₀.₈In₀.₂O₁.₉ on In₂AsP", "family": "amorphous insulators on silicon, germanium and other cubic channels", "design": {"channel": "In2AsP", "host": "Si", "guest": "In", "share": 0.2, "nitrogen": 0}, "what": "one periodic stack of amorphous Si₀.₈In₀.₂O₁.₉ and In₂AsP(001), with two interfaces", "formula": "In60As20O126P20Si48", "method": "A stack is periodic, with two abrupt interfaces on In₂AsP(001), and has no native oxide, interlayer, hydrogen or fixed charge. Both of the channel's faces end in In. The insulator has just enough extra anions to take the electrons of the faces' cut bonds. The channel is an unstrained, ordered cell of eight atoms, and not a random alloy. The insulator was melted and quenched between the faces by the learned potential PET-MAD, with every mass set to 25 u, under restraints that keep the channel whole, its back bonds free of anions, the anions apart and the film unpolarised. Then r²SCAN relaxed it for up to about eight steps at one k-point, with the channel's inner planes held, and lined up the two sides by the potentials at their atoms. The insulator's edges are medians over 6 cells of the glass alone, which PET-MAD quenched and r²SCAN relaxed. They are from PBE0 with 1/ε∞ of exact exchange, in one snapshot of PET-MAD's zero-point and 300 K vibrations. The channel's edges are HSE06's at r²SCAN's lattice, with the valence edge raised as spin–orbit coupling raises r²SCAN's. The code is our DFT code, but for the channel's lattice and spin–orbit shift and the glass's ε∞, which are VASP's.", "check_against_measurements": {"summary": "This method failed its check, against internal photoemission from one group on 12 channels and photoemission from seven groups on silicon. Between channels, a change in the insulator's conduction edge over the channel's valence edge was 0.68 eV off (root mean square), where 0.5 was allowed and predicting no change gives 0.70. A change of insulator was 0.69 eV off for electrons, against 0.64, and 0.87 for holes, against 0.92. Without silica, both were about twice as far off as predicting no change. Against internal photoemission, the conduction edges of insulators other than silica lay 0.5 eV too low on silicon, on average, and 0.5 eV too high on germanium. Barriers for holes were 0.7 eV too high on average, and Al₂O₃'s and HfO₂'s on silicon 0.9 to 2.3 eV too high. Nine of the alloy channels weren't compared, SiGe among them. The channel's gap, which the barrier for electrons subtracts, is unchecked, as are the density, the permittivity and the bonds.", "properties": {}}, "caveats": ["The potential feels no long-range field, and it sets where the ions near the interface end up, and so the interface's dipole. Melting eight pairs again in r²SCAN moved their mean barriers by up to 0.7 eV, and the standard errors leave that out.", "A stack has a gap if r²SCAN gives it over 0.3 eV at its one k-point. The others are averaged in, and the mean is unsound if they are the majority.", "By our own rule, a cell is partly crystallised if its cations' strongest Bragg peak is over half a perfect crystal's. Glassy ones have 0.15 to 0.4 of it, and some lie between.", "The hybrid's gaps of these glasses can miss those of real films by about 2 eV either way. Silica's is 9.9 eV against a measured 8.9 (Afanas'ev and Stesmans, 2000)."], "this_stack": {"electron_barrier_ev": 2.978, "hole_barrier_ev": 3.37, "r2scan_gap_at_one_k_point_ev": 1.239}, "mean_of_all_stacks": {"electron_barrier_ev": 2.47, "hole_barrier_ev": 3.878, "percent_with_a_gap": 60.0}, "partly_crystallised": false, "strongest_bragg_peak_of_the_cations": 0.206, "mean_atom_of_the_channel_faces": {"bonds_to_insulator_anions": 2.312, "bonds_to_insulator_cations": 0.062, "bonds_along_the_face": 0.0, "share_with_under_four_bonds": 0.0}, "largest_force_left_ev_angstrom": 0.031, "quench_ps": 13.8, "structure_from_learned_potential": {"lattice_angstrom": [[12.012, 0.0, 0.0], [0.0, 12.012, 0.0], [0.0, 0.0, 35.002]], "sites_fractional": [["In", 0.9941, 0.9914, 0.4117], ["In", 0.2316, 0.2807, 0.4467], ["In", 0.9948, 0.5127, 0.4223], ["In", 0.2542, 0.7236, 0.438], ["In", 0.4635, 0.9728, 0.4207], ["In", 0.7234, 0.2729, 0.4261], ["In", 0.4733, 0.4703, 0.4161], ["In", 0.7348, 0.7706, 0.4258], ["P", 0.1219, 0.3743, 0.3897], ["As", 0.3489, 0.1354, 0.3919], ["P", 0.1401, 0.8683, 0.3834], ["As", 0.3569, 0.6179, 0.3832], ["P", 0.6142, 0.3712, 0.3758], ["As", 0.8526, 0.1333, 0.385], ["P", 0.617, 0.884, 0.3814], ["As", 0.8598, 0.6369, 0.3834], ["In", 0.9995, 0.2482, 0.3442], ["In", 0.2469, 0.0027, 0.3425], ["In", 0.0074, 0.7537, 0.3429], ["In", 0.2355, 0.4906, 0.341], ["In", 0.4885, 0.2339, 0.3424], ["In", 0.743, 0.0016, 0.3403], ["In", 0.4991, 0.7447, 0.3431], ["In", 0.7445, 0.5005, 0.3408], ["P", 0.125, 0.125, 0.3003], ["As", 0.375, 0.375, 0.3003], ["P", 0.125, 0.625, 0.3003], ["As", 0.375, 0.875, 0.3003], ["P", 0.625, 0.125, 0.3003], ["As", 0.875, 0.375, 0.3003], ["P", 0.625, 0.625, 0.3003], ["As", 0.875, 0.875, 0.3003], ["In", 0.004, 0.0, 0.2574], ["In", 0.246, 0.25, 0.2574], ["In", 0.004, 0.5, 0.2574], ["In", 0.246, 0.75, 0.2574], ["In", 0.504, 0.0, 0.2574], ["In", 0.746, 0.25, 0.2574], ["In", 0.504, 0.5, 0.2574], ["In", 0.746, 0.75, 0.2574], ["P", 0.125, 0.375, 0.2145], ["As", 0.375, 0.125, 0.2145], ["P", 0.125, 0.875, 0.2145], ["As", 0.375, 0.625, 0.2145], ["P", 0.625, 0.375, 0.2145], ["As", 0.875, 0.125, 0.2145], ["P", 0.625, 0.875, 0.2145], ["As", 0.875, 0.625, 0.2145], ["In", 0.004, 0.25, 0.1716], ["In", 0.246, 0.0, 0.1716], ["In", 0.004, 0.75, 0.1716], ["In", 0.246, 0.5, 0.1716], ["In", 0.504, 0.25, 0.1716], ["In", 0.746, 0.0, 0.1716], ["In", 0.504, 0.75, 0.1716], ["In", 0.746, 0.5, 0.1716], ["P", 0.125, 0.125, 0.1287], ["As", 0.375, 0.375, 0.1287], ["P", 0.125, 0.625, 0.1287], ["As", 0.375, 0.875, 0.1287], ["P", 0.625, 0.125, 0.1287], ["As", 0.875, 0.375, 0.1287], ["P", 0.625, 0.625, 0.1287], ["As", 0.875, 0.875, 0.1287], ["In", 0.0141, 0.9929, 0.084], ["In", 0.2496, 0.248, 0.0862], ["In", 0.0031, 0.5054, 0.086], ["In", 0.2574, 0.7408, 0.0834], ["In", 0.5064, 0.9962, 0.0848], ["In", 0.7527, 0.2453, 0.0867], ["In", 0.4948, 0.5089, 0.0846], ["In", 0.7452, 0.7544, 0.0877], ["P", 0.1445, 0.391, 0.046], ["As", 0.3634, 0.112, 0.0417], ["P", 0.132, 0.8602, 0.0412], ["As", 0.3761, 0.62, 0.0341], ["P", 0.6264, 0.3759, 0.0473], ["As", 0.891, 0.132, 0.0423], ["P", 0.6405, 0.8797, 0.0417], ["As", 0.8841, 0.6458, 0.045], ["In", 0.0, 0.2924, 0.0071], ["In", 0.2331, 0.9854, 0.9929], ["In", 0.0369, 0.7201, 0.9923], ["In", 0.2218, 0.4812, 0.9822], ["In", 0.5237, 0.2252, 0.0125], ["In", 0.773, 0.9991, 0.9991], ["In", 0.5249, 0.7473, 0.9986], ["In", 0.7461, 0.5149, 0.0113], ["O", 0.7335, 0.8447, 0.7842], ["O", 0.1069, 0.5926, 0.5308], ["O", 0.4805, 0.6303, 0.923], ["O", 0.6592, 0.9319, 0.5938], ["O", 0.1893, 0.9594, 0.7241], ["Si", 0.8574, 0.2805, 0.5426], ["O", 0.8963, 0.042, 0.609], ["O", 0.6208, 0.1889, 0.8454], ["O", 0.6544, 0.1234, 0.9823], ["O", 0.7255, 0.6413, 0.8094], ["Si", 0.4258, 0.2852, 0.699], ["O", 0.9184, 0.7725, 0.6799], ["O", 0.437, 0.4404, 0.8244], ["In", 0.9355, 0.4976, 0.6024], ["In", 0.6777, 0.3564, 0.6087], ["Si", 0.3839, 0.2488, 0.6218], ["Si", 0.3944, 0.6435, 0.8867], ["O", 0.7378, 0.8266, 0.4802], ["Si", 0.4129, 0.4232, 0.5562], ["Si", 0.0067, 0.96, 0.942], ["O", 0.5506, 0.0416, 0.921], ["O", 0.1316, 0.3179, 0.4908], ["In", 0.735, 0.0747, 0.6109], ["In", 0.1125, 0.6836, 0.9095], ["O", 0.8376, 0.2234, 0.8443], ["Si", 0.5817, 0.5992, 0.5654], ["Si", 0.4847, 0.2912, 0.4835], ["O", 0.0857, 0.6003, 0.7359], ["O", 0.3917, 0.3497, 0.7357], ["Si", 0.9775, 0.6111, 0.5227], ["Si", 0.4653, 0.9383, 0.9308], ["O", 0.0207, 0.0162, 0.6733], ["Si", 0.1521, 0.5645, 0.6286], ["O", 0.4845, 0.3615, 0.5235], ["O", 0.6842, 0.2139, 0.6399], ["O", 0.3554, 0.3857, 0.9646], ["In", 0.7597, 0.4913, 0.7661], ["O", 0.3853, 0.8319, 0.4395], ["Si", 0.357, 0.4101, 0.8597], ["O", 0.2508, 0.6278, 0.6072], ["O", 0.5328, 0.1926, 0.7772], ["O", 0.7383, 0.3413, 0.7919], ["O", 0.513, 0.2387, 0.9502], ["O", 0.6974, 0.8382, 0.6836], ["Si", 0.3998, 0.0482, 0.5037], ["O", 0.899, 0.7903, 0.8297], ["In", 0.3664, 0.9956, 0.7133], ["In", 0.5515, 0.6241, 0.807], ["O", 0.3245, 0.5282, 0.8813], ["O", 0.5844, 0.5107, 0.7665], ["O", 0.3107, 0.9543, 0.6103], ["O", 0.0831, 0.0422, 0.5256], ["Si", 0.6177, 0.5924, 0.4789], ["Si", 0.6015, 0.9299, 0.6932], ["O", 0.9557, 0.6038, 0.9553], ["O", 0.7509, 0.4265, 0.71], ["O", 0.1209, 0.1523, 0.8523], ["Si", 0.0334, 0.8177, 0.8252], ["Si", 0.621, 0.129, 0.8034], ["Si", 0.597, 0.5682, 0.9339], ["O", 0.4681, 0.6775, 0.8513], ["O", 0.0354, 0.6451, 0.6276], ["Si", 0.8296, 0.8407, 0.5117], ["O", 0.5591, 0.4807, 0.4662], ["Si", 0.9495, 0.4704, 0.9534], ["O", 0.297, 0.7406, 0.8934], ["O", 0.4931, 0.9716, 0.4823], ["In", 0.2829, 0.6442, 0.5499], ["O", 0.8432, 0.3987, 0.4408], ["O", 0.2209, 0.9634, 0.8768], ["O", 0.2201, 0.8854, 0.5463], ["O", 0.6013, 0.2492, 0.4665], ["Si", 0.1257, 0.0537, 0.6995], ["Si", 0.723, 0.2439, 0.8685], ["O", 0.0199, 0.8602, 0.6202], ["O", 0.4243, 0.3394, 0.8922], ["Si", 0.8143, 0.4986, 0.6802], ["O", 0.9355, 0.2442, 0.7709], ["O", 0.751, 0.5687, 0.4803], ["O", 0.0355, 0.3629, 0.8428], ["Si", 0.1365, 0.2767, 0.8341], ["O", 0.5525, 0.3033, 0.6809], ["O", 0.2506, 0.3355, 0.8486], ["O", 0.4061, 0.7962, 0.5553], ["O", 0.3432, 0.3024, 0.6619], ["Si", 0.0209, 0.7809, 0.4639], ["O", 0.7031, 0.3766, 0.8734], ["In", 0.1657, 0.7795, 0.7352], ["O", 0.8038, 0.4495, 0.6352], ["Si", 0.1722, 0.9537, 0.5103], ["O", 0.1012, 0.7705, 0.8605], ["O", 0.5924, 0.9984, 0.8107], ["Si", 0.3409, 0.9091, 0.5679], ["Si", 0.381, 0.845, 0.7839], ["O", 0.9446, 0.7406, 0.5031], ["Si", 0.3107, 0.8651, 0.87], ["O", 0.0651, 0.3967, 0.9595], ["O", 0.2835, 0.1789, 0.6023], ["O", 0.0565, 0.9535, 0.8252], ["O", 0.7478, 0.1295, 0.7853], ["O", 0.0156, 0.0047, 0.8979], ["O", 0.9588, 0.3529, 0.5611], ["In", 0.4629, 0.7863, 0.4923], ["O", 0.0812, 0.371, 0.7244], ["O", 0.402, 0.0165, 0.5483], ["O", 0.0505, 0.8279, 0.944], ["O", 0.6536, 0.4907, 0.5745], ["O", 0.2881, 0.4525, 0.5434], ["Si", 0.8225, 0.2382, 0.7968], ["O", 0.9302, 0.8408, 0.4377], ["O", 0.3242, 0.7616, 0.7539], ["O", 0.712, 0.1919, 0.9119], ["In", 0.1234, 0.4006, 0.5414], ["O", 0.3964, 0.3456, 0.4514], ["O", 0.5832, 0.6935, 0.4505], ["Si", 0.6129, 0.1457, 0.9384], ["Si", 0.7893, 0.7514, 0.6684], ["O", 0.4861, 0.1619, 0.6268], ["O", 0.1054, 0.4613, 0.6011], ["Si", 0.103, 0.0205, 0.8629], ["Si", 0.0668, 0.4934, 0.7061], ["Si", 0.0058, 0.9931, 0.6273], ["O", 0.8778, 0.9617, 0.956], ["O", 0.412, 0.1783, 0.4947], ["O", 0.5176, 0.8024, 0.7861], ["Si", 0.9684, 0.0691, 0.5027], ["O", 0.764, 0.241, 0.5727], ["O", 0.1113, 0.0532, 0.6065], ["O", 0.3228, 0.6783, 0.4929], ["O", 0.6977, 0.5717, 0.9026], ["O", 0.7952, 0.3667, 0.5128], ["Si", 0.029, 0.7645, 0.6529], ["O", 0.3578, 0.9749, 0.955], ["O", 0.0676, 0.5311, 0.8891], ["Si", 0.007, 0.4945, 0.8505], ["O", 0.178, 0.6393, 0.9646], ["O", 0.0828, 0.6712, 0.4471], ["Si", 0.0591, 0.264, 0.7525], ["O", 0.8843, 0.6924, 0.7641], ["O", 0.1384, 0.7699, 0.6779], ["O", 0.0427, 0.5736, 0.8148], ["O", 0.9034, 0.1751, 0.5191], ["O", 0.6098, 0.956, 0.7381], ["O", 0.2742, 0.0146, 0.4879], ["O", 0.7866, 0.8026, 0.552], ["O", 0.4281, 0.9044, 0.8876], ["O", 0.0694, 0.7614, 0.7837], ["O", 0.6404, 0.6171, 0.975], ["O", 0.8652, 0.4286, 0.9202], ["Si", 0.6141, 0.9018, 0.7802], ["O", 0.8914, 0.5897, 0.5556], ["O", 0.4538, 0.1461, 0.6991], ["Si", 0.8099, 0.7432, 0.7988], ["O", 0.7612, 0.6242, 0.679], ["O", 0.4759, 0.9, 0.6823], ["O", 0.87, 0.5109, 0.8533], ["O", 0.3878, 0.971, 0.7695], ["O", 0.4286, 0.3487, 0.5942], ["O", 0.6111, 0.7116, 0.5879], ["O", 0.9519, 0.5191, 0.4871], ["O", 0.8795, 0.4174, 0.991], ["O", 0.5828, 0.6442, 0.5203], ["O", 0.0879, 0.0387, 0.968], ["O", 0.0911, 0.1598, 0.7242], ["O", 0.563, 0.4394, 0.9412], ["O", 0.9511, 0.5036, 0.6811], ["O", 0.4522, 0.5527, 0.5666], ["O", 0.7914, 0.7657, 0.6225], ["Si", 0.8279, 0.4581, 0.4819], ["In", 0.5106, 0.358, 0.7791], ["Si", 0.4555, 0.3584, 0.9361], ["O", 0.3219, 0.8389, 0.8252], ["O", 0.5377, 0.8442, 0.9519], ["Si", 0.2363, 0.0643, 0.6216], ["Si", 0.7077, 0.8083, 0.5898], ["O", 0.9279, 0.4927, 0.7613], ["O", 0.8914, 0.9583, 0.5102], ["O", 0.1183, 0.8627, 0.4801], ["O", 0.6347, 0.0483, 0.671], ["Si", 0.5684, 0.1711, 0.6655], ["O", 0.1457, 0.2652, 0.7878], ["Si", 0.9931, 0.608, 0.7727], ["O", 0.0037, 0.0869, 0.4593], ["O", 0.2325, 0.0783, 0.6684], ["O", 0.161, 0.5166, 0.6721], ["Si", 0.7848, 0.4756, 0.8868]]}, "structure_after_r2scan": {"lattice_angstrom": [[12.012, 0.0, 0.0], [0.0, 12.012, 0.0], [0.0, 0.0, 35.002]], "sites_fractional": [["In", 0.9947, 0.9851, 0.4128], ["In", 0.2349, 0.2725, 0.4474], ["In", 0.995, 0.5071, 0.4243], ["In", 0.2602, 0.7075, 0.4426], ["In", 0.4609, 0.9653, 0.4248], ["In", 0.7254, 0.2678, 0.4286], ["In", 0.4768, 0.459, 0.4182], ["In", 0.735, 0.7665, 0.4278], ["P", 0.1234, 0.3712, 0.391], ["As", 0.3502, 0.1302, 0.3942], ["P", 0.1421, 0.8635, 0.3849], ["As", 0.3624, 0.6114, 0.3859], ["P", 0.6178, 0.3649, 0.377], ["As", 0.8541, 0.1296, 0.3869], ["P", 0.6155, 0.8815, 0.3838], ["As", 0.861, 0.6337, 0.3855], ["In", 0.9986, 0.2467, 0.3448], ["In", 0.2447, 0.0005, 0.3434], ["In", 0.0071, 0.7528, 0.3435], ["In", 0.2358, 0.491, 0.3421], ["In", 0.4878, 0.232, 0.3429], ["In", 0.7416, 0.0003, 0.3412], ["In", 0.4989, 0.7438, 0.3437], ["In", 0.7445, 0.4999, 0.3416], ["P", 0.125, 0.125, 0.3003], ["As", 0.375, 0.375, 0.3003], ["P", 0.125, 0.625, 0.3003], ["As", 0.375, 0.875, 0.3003], ["P", 0.625, 0.125, 0.3003], ["As", 0.875, 0.375, 0.3003], ["P", 0.625, 0.625, 0.3003], ["As", 0.875, 0.875, 0.3003], ["In", 0.004, 0.0, 0.2574], ["In", 0.246, 0.25, 0.2574], ["In", 0.004, 0.5, 0.2574], ["In", 0.246, 0.75, 0.2574], ["In", 0.504, 0.0, 0.2574], ["In", 0.746, 0.25, 0.2574], ["In", 0.504, 0.5, 0.2574], ["In", 0.746, 0.75, 0.2574], ["P", 0.125, 0.375, 0.2145], ["As", 0.375, 0.125, 0.2145], ["P", 0.125, 0.875, 0.2145], ["As", 0.375, 0.625, 0.2145], ["P", 0.625, 0.375, 0.2145], ["As", 0.875, 0.125, 0.2145], ["P", 0.625, 0.875, 0.2145], ["As", 0.875, 0.625, 0.2145], ["In", 0.004, 0.25, 0.1716], ["In", 0.246, 0.0, 0.1716], ["In", 0.004, 0.75, 0.1716], ["In", 0.246, 0.5, 0.1716], ["In", 0.504, 0.25, 0.1716], ["In", 0.746, 0.0, 0.1716], ["In", 0.504, 0.75, 0.1716], ["In", 0.746, 0.5, 0.1716], ["P", 0.125, 0.125, 0.1287], ["As", 0.375, 0.375, 0.1287], ["P", 0.125, 0.625, 0.1287], ["As", 0.375, 0.875, 0.1287], ["P", 0.625, 0.125, 0.1287], ["As", 0.875, 0.375, 0.1287], ["P", 0.625, 0.625, 0.1287], ["As", 0.875, 0.875, 0.1287], ["In", 0.0133, 0.9936, 0.0842], ["In", 0.2502, 0.2468, 0.0863], ["In", 0.0035, 0.5031, 0.0858], ["In", 0.2603, 0.7366, 0.0842], ["In", 0.5056, 0.9957, 0.085], ["In", 0.7531, 0.245, 0.0863], ["In", 0.4986, 0.5048, 0.0842], ["In", 0.7453, 0.7528, 0.0876], ["P", 0.1411, 0.3857, 0.046], ["As", 0.3617, 0.1094, 0.0424], ["P", 0.1323, 0.857, 0.0439], ["As", 0.3728, 0.6107, 0.0348], ["P", 0.6295, 0.3741, 0.0455], ["As", 0.8939, 0.1352, 0.0424], ["P", 0.6345, 0.8745, 0.0421], ["As", 0.8804, 0.6397, 0.0451], ["In", 0.999, 0.2931, 0.0032], ["In", 0.2312, 0.9808, 0.9952], ["In", 0.0367, 0.7149, 0.9966], ["In", 0.2211, 0.4716, 0.9832], ["In", 0.5195, 0.2242, 0.0128], ["In", 0.7705, 0.9972, 0.0039], ["In", 0.5223, 0.7349, 1.0], ["In", 0.7516, 0.5075, 0.0067], ["O", 0.7236, 0.8078, 0.7809], ["O", 0.1092, 0.5844, 0.5347], ["O", 0.4618, 0.6071, 0.9245], ["O", 0.6548, 0.9209, 0.594], ["O", 0.1823, 0.938, 0.7256], ["Si", 0.8576, 0.2721, 0.5438], ["O", 0.89, 0.0153, 0.6122], ["O", 0.6153, 0.1547, 0.8494], ["O", 0.6508, 0.1181, 0.9851], ["O", 0.7103, 0.6126, 0.8114], ["Si", 0.4219, 0.261, 0.7026], ["O", 0.9113, 0.7558, 0.6829], ["O", 0.4325, 0.423, 0.8257], ["In", 0.9348, 0.4843, 0.6025], ["In", 0.6816, 0.3407, 0.6119], ["Si", 0.3817, 0.2329, 0.6241], ["Si", 0.3805, 0.628, 0.8873], ["O", 0.7422, 0.8261, 0.4816], ["Si", 0.4151, 0.4124, 0.5596], ["Si", 0.0048, 0.9564, 0.9485], ["O", 0.5553, 0.0207, 0.9249], ["O", 0.1396, 0.3138, 0.4923], ["In", 0.7324, 0.0618, 0.6113], ["In", 0.0963, 0.6776, 0.9146], ["O", 0.8273, 0.2058, 0.8437], ["Si", 0.5844, 0.5854, 0.5696], ["Si", 0.4901, 0.2838, 0.487], ["O", 0.0769, 0.5649, 0.7443], ["O", 0.3857, 0.3198, 0.7402], ["Si", 0.9807, 0.6052, 0.525], ["Si", 0.4598, 0.9256, 0.9328], ["O", 0.0134, 0.9997, 0.6763], ["Si", 0.15, 0.5478, 0.6321], ["O", 0.4907, 0.3595, 0.5261], ["O", 0.6802, 0.1965, 0.6421], ["O", 0.3536, 0.3689, 0.9677], ["In", 0.7462, 0.4663, 0.7688], ["O", 0.3797, 0.8276, 0.4453], ["Si", 0.3475, 0.3963, 0.8601], ["O", 0.2489, 0.6138, 0.6118], ["O", 0.5154, 0.1593, 0.7838], ["O", 0.7145, 0.31, 0.7903], ["O", 0.5073, 0.2222, 0.9497], ["O", 0.6901, 0.818, 0.6854], ["Si", 0.4051, 0.0414, 0.5081], ["O", 0.8785, 0.7698, 0.8319], ["In", 0.3593, 0.9721, 0.7142], ["In", 0.5332, 0.5947, 0.8082], ["O", 0.3075, 0.5147, 0.8799], ["O", 0.572, 0.484, 0.7674], ["O", 0.3063, 0.9424, 0.6139], ["O", 0.0866, 0.0397, 0.5276], ["Si", 0.6215, 0.5855, 0.4821], ["Si", 0.5945, 0.9097, 0.6945], ["O", 0.9569, 0.6087, 0.9546], ["O", 0.7471, 0.4159, 0.7119], ["O", 0.115, 0.1371, 0.8559], ["Si", 0.0118, 0.8065, 0.8294], ["Si", 0.6089, 0.0946, 0.8073], ["Si", 0.5833, 0.5532, 0.9338], ["O", 0.46, 0.6602, 0.8532], ["O", 0.0315, 0.626, 0.6315], ["Si", 0.8335, 0.834, 0.5135], ["O", 0.5711, 0.4731, 0.4663], ["Si", 0.9586, 0.4743, 0.9452], ["O", 0.2869, 0.7279, 0.8949], ["O", 0.4968, 0.9634, 0.4865], ["In", 0.2859, 0.6328, 0.5547], ["O", 0.8436, 0.3956, 0.4433], ["O", 0.2056, 0.9439, 0.8793], ["O", 0.2212, 0.8812, 0.5486], ["O", 0.6068, 0.2421, 0.4702], ["Si", 0.1187, 0.0349, 0.7023], ["Si", 0.7156, 0.2207, 0.8699], ["O", 0.0253, 0.8411, 0.6252], ["O", 0.4138, 0.3301, 0.8938], ["Si", 0.8127, 0.4855, 0.6819], ["O", 0.9169, 0.2154, 0.77], ["O", 0.7558, 0.5667, 0.4841], ["O", 0.0281, 0.3438, 0.8513], ["Si", 0.1264, 0.2603, 0.8373], ["O", 0.5518, 0.2778, 0.6871], ["O", 0.2436, 0.319, 0.8486], ["O", 0.4042, 0.7854, 0.5598], ["O", 0.3448, 0.287, 0.6646], ["Si", 0.0261, 0.7766, 0.466], ["O", 0.6906, 0.3533, 0.8743], ["In", 0.151, 0.7621, 0.7415], ["O", 0.8134, 0.4262, 0.6384], ["Si", 0.1756, 0.9504, 0.5125], ["O", 0.075, 0.7532, 0.865], ["O", 0.5877, 0.9619, 0.8134], ["Si", 0.3404, 0.8999, 0.5714], ["Si", 0.3713, 0.8209, 0.7858], ["O", 0.9488, 0.7345, 0.5053], ["Si", 0.3018, 0.8525, 0.872], ["O", 0.0689, 0.3926, 0.9565], ["O", 0.2779, 0.1652, 0.6058], ["O", 0.0277, 0.9427, 0.8331], ["O", 0.7337, 0.099, 0.7877], ["O", 0.0097, 0.0039, 0.905], ["O", 0.96, 0.3428, 0.5625], ["In", 0.4636, 0.7785, 0.4962], ["O", 0.0659, 0.3469, 0.7251], ["O", 0.4049, 0.0062, 0.5525], ["O", 0.0582, 0.8284, 0.9501], ["O", 0.6596, 0.4802, 0.5804], ["O", 0.2904, 0.4434, 0.5475], ["Si", 0.8052, 0.2112, 0.7964], ["O", 0.9345, 0.8353, 0.4403], ["O", 0.3093, 0.7332, 0.7588], ["O", 0.7116, 0.1752, 0.9143], ["In", 0.1257, 0.3926, 0.5431], ["O", 0.4012, 0.3368, 0.4551], ["O", 0.5842, 0.6916, 0.4563], ["Si", 0.6106, 0.1309, 0.9406], ["Si", 0.7843, 0.7369, 0.6687], ["O", 0.483, 0.1452, 0.6292], ["O", 0.1054, 0.4456, 0.6041], ["Si", 0.0895, 0.0078, 0.8677], ["Si", 0.0643, 0.4727, 0.709], ["Si", 0.0021, 0.9734, 0.6304], ["O", 0.8775, 0.9475, 0.9632], ["O", 0.4215, 0.1717, 0.501], ["O", 0.5063, 0.7742, 0.7867], ["Si", 0.9709, 0.0618, 0.5047], ["O", 0.7667, 0.2297, 0.5746], ["O", 0.1048, 0.0379, 0.6095], ["O", 0.3278, 0.6653, 0.4976], ["O", 0.6771, 0.5545, 0.9001], ["O", 0.7957, 0.3623, 0.5155], ["Si", 0.0247, 0.7439, 0.6574], ["O", 0.3606, 0.9717, 0.9593], ["O", 0.031, 0.5144, 0.8978], ["Si", 0.9905, 0.4727, 0.8556], ["O", 0.1758, 0.6311, 0.9672], ["O", 0.0871, 0.6651, 0.4504], ["Si", 0.0422, 0.2427, 0.7544], ["O", 0.881, 0.65, 0.7699], ["O", 0.1295, 0.74, 0.6847], ["O", 0.038, 0.5513, 0.8211], ["O", 0.9027, 0.1676, 0.52], ["O", 0.5992, 0.9324, 0.7399], ["O", 0.2792, 0.0129, 0.4915], ["O", 0.7853, 0.7916, 0.5527], ["O", 0.4156, 0.8991, 0.8899], ["O", 0.0571, 0.7667, 0.7885], ["O", 0.6331, 0.6059, 0.9736], ["O", 0.8466, 0.4263, 0.9226], ["Si", 0.6054, 0.8703, 0.7806], ["O", 0.8937, 0.5842, 0.5579], ["O", 0.4457, 0.122, 0.7007], ["Si", 0.798, 0.7119, 0.8007], ["O", 0.7556, 0.6078, 0.6761], ["O", 0.4697, 0.8798, 0.6826], ["O", 0.8545, 0.4879, 0.8536], ["O", 0.3801, 0.9451, 0.7701], ["O", 0.4275, 0.3306, 0.5961], ["O", 0.6124, 0.7004, 0.5908], ["O", 0.9554, 0.5121, 0.4899], ["O", 0.8933, 0.4253, 0.9887], ["O", 0.5828, 0.6257, 0.5245], ["O", 0.0821, 0.0395, 0.9746], ["O", 0.0844, 0.1375, 0.7287], ["O", 0.5575, 0.4233, 0.9434], ["O", 0.9461, 0.4984, 0.6882], ["O", 0.4555, 0.539, 0.5731], ["O", 0.7925, 0.7617, 0.6236], ["Si", 0.83, 0.4541, 0.4846], ["In", 0.5093, 0.3272, 0.7821], ["Si", 0.4498, 0.343, 0.9374], ["O", 0.3149, 0.8246, 0.8277], ["O", 0.5222, 0.8208, 0.9512], ["Si", 0.2296, 0.0509, 0.6246], ["Si", 0.7073, 0.7986, 0.5905], ["O", 0.9154, 0.4433, 0.7734], ["O", 0.8968, 0.9507, 0.5146], ["O", 0.1225, 0.8584, 0.4827], ["O", 0.631, 0.0293, 0.6738], ["Si", 0.5646, 0.1503, 0.6681], ["O", 0.1225, 0.2532, 0.7911], ["Si", 0.9804, 0.5581, 0.7788], ["O", 0.0049, 0.0777, 0.4612], ["O", 0.2244, 0.0634, 0.6715], ["O", 0.1574, 0.4979, 0.6757], ["Si", 0.7666, 0.4578, 0.8872]]}, "definitions": "The barrier for holes is the channel's valence edge less the insulator's, and that for electrons is the insulator's conduction edge less the channel's. By our own rule, the glass's valence edge passes over one filled level for every 20 anions, which in oxides usually puts it 0.2 to 0.7 eV under the highest, and with nitrogen can put it further. Its conduction edge passes over up to as many empty levels that are spread over fewer than ten atoms.", "run_times": ["r²SCAN and HSE06 on the channel's crystal in our DFT code (8 atoms): 118 s on 16 vCPUs (AMD EPYC).", "melt, quench and vibrations of the glass with PET-MAD, 6 runs (116 atoms): 4,463 to 4,695 s each on 4 vCPUs (AMD EPYC).", "r²SCAN relaxation of the glass in our DFT code, 6 runs (116 atoms): 132 to 743 s each on 16 vCPUs (AMD EPYC, Intel Xeon).", "levels of the glass in our DFT code, once with HSE06 and twice with dielectric-dependent PBE0, 6 runs (116 atoms): 223 to 407 s each on 16 vCPUs (AMD EPYC).", "melt and quench of the insulator on the channel with PET-MAD, 10 runs (274 atoms): 714 to 2,094 s each on 16 vCPUs (AMD EPYC, Intel Xeon).", "r²SCAN relaxation of the stack in our DFT code, 10 runs (274 atoms): 287 to 1,217 s each on 16 vCPUs (AMD EPYC, Intel Xeon)."]}